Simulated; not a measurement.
{"formula": "YSi2", "space_group": "P6/mmm", "property": "relaxed structure and ground state", "method": {"name": "MS2", "program": "VASP 6.6.1", "in_general": "The crystal is relaxed with density functional theory in VASP, a plane-wave PAW code, using MS2, a meta-GGA functional, with spin. DFT starts from a learned potential's guess (PET-MAD or PET-OMat) where that lies near the starting structure, and from the starting structure too where the guess goes far. A few collinear magnetic orders are tried wherever a moment survives, and the relaxation keeps the starting symmetry unless such an order lowers it. All this is at 0 K, for perfectly ordered crystals, without zero-point energy, spin–orbit coupling, a Hubbard U or long-range dispersion forces. VASP gives the energies, forces and stresses, and our own optimiser moves the atoms and the cell, with the stress corrected for the finite cutoff. In our tests, runs on one structure settled in states up to 0.17 eV per atom apart, and volumes were up to 8% too small.", "caveats": ["The real crystal lacks some of its Si. This is the ideal structure, with none missing."]}, "structure": {"cell": {"a": 4.023, "c": 4.016}, "sites": [["Y", "1a", 0, 0, 0], ["Si", "2d", "1/3", "2/3", 0.5]], "relaxed_in": "MS2", "starting_structure": "a calculated one from the Materials Project", "before_relaxation": {"space_group": "P6/mmm", "cell": {"a": 4.075, "c": 3.99}, "sites": [["Y", "1a", 0, 0, 0], ["Si", "2d", "1/3", "2/3", 0.5]]}}, "values": {"volume_Å3_per_atom": 18.76, "density_g_per_cm3": 4.28, "formation_energy_eV_per_atom": -0.426, "band_gap_eV": 0.0, "magnetic_order": "none"}, "notes_on_the_results": {"notes": ["Relaxed YSi₂: space group P6/mmm, 3 atoms in the primitive cell, 18.76 Å³ per atom, 4.28 g/cm³", "Neighbours: Y has 12 Si at 3.07 Å. Si has 3 Si at 2.32 Å and 6 Y at 3.07 Å.", "Formation energy: −0.426 eV per atom, from hcp Y (space group P6_3/mmc, ferromagnetic in MS2, unlike the real metal) and Si (space group Fd-3m).", "Magnetism: no moments. No lower state came from starting with parallel spins.", "Band gap (MS2): none, so it is a metal. The density of states at the Fermi level, averaged over about 0.1 eV, is 0.57 per eV per atom."]}, "run_times": {"this_calculation": ["VASP, MS2 single point, 3 runs (3 atoms, light settings): from 25 s (5×5×5 k-mesh, spin-polarised) to 67 s (8×8×8 k-mesh, spin-polarised) on 4 vCPUs, summing to 2.2 min.", "The learned potential PET-OMat, finite-difference Hessian to precondition DFT's relaxation, 2 runs (3 atoms): 7 to 10 s each on 4 vCPUs.", "VASP, MS2 relaxation, 2 runs (3 atoms): 1.8 min (13×13×13 k-mesh, 3 steps) and 2.3 min (8×8×8 k-mesh, 5 steps) on 4 vCPUs.", "VASP, MS2 single point with band energies (3 atoms, 10×10×10 k-mesh, bands at 171 k-points): 1.8 min on 4 vCPUs (Intel Xeon).", "Together these used 33 vCPU-minutes."]}}